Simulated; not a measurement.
{"formula": "Cu2BeSiTe4", "space_group": "I-42m", "property": "point defect", "of": {"defect": "N on Te's site"}, "method": {"name": "HSE06 supercell at one k-point, with the atoms held where r²SCAN+rVV10 left them after a search in PBEsol, and corrected for its size", "program": "VASP 6.6.1, with our DFT code for the band gap and the permittivities, and pydefect 0.10.1 for the correction", "known_error": "Only two deep acceptors' levels were checked, which were 0.06 and 0.13 eV deeper than measured."}, "notes": ["Charges from +1 to −1 were calculated, in a supercell of 48 atoms whose images lie 10.9 Å apart. There, at one mean-value k-point, away from Γ, VASP relaxed eight defect structures with PBEsol, and then, with r²SCAN+rVV10, the best at each charge that the defect held. A relaxation stops, often at its first step in the second functional, once it is predicted to gain under 4 meV more in the first or 8 meV in the second, and that gain is counted. One that runs out of steps may have up to 50 meV left. The size correction (after Kumagai and Oba) uses a static permittivity of 11.9 to 12.0 by axis.", "Only the nearest neighbours are listed, so longer bonds may be left out.", "A shallow level's depth isn't the hybrid's own, since the model takes its mass and permittivity from the study in r²SCAN.", "The remaining notes are on the crystal's structure and ground state.", "The ground state's two gaps alone don't show whether spin–orbit coupling has inverted the bands.", "r²SCAN+rVV10 puts Cu's and Ag's filled d levels too high, so such a compound's gap is typically 0.6 to 1.1 eV too narrow, and can close.", "With spin–orbit coupling a gap in r²SCAN+rVV10 is usually too narrow, unless the bands are inverted, so it needn't be nearer the real one than the gap without."], "caution": "Some of these results are doubtful; see the notes after them.", "values": {"host_band_gap_eV": 0.82, "stable_charges": [0, -1], "transition_levels": [{"charges": "0/-1", "above_valence_band_eV": 0.04, "below_conduction_band_eV": 0.78, "kind": "shallow acceptor"}]}, "structure": {"cell": {"a": 5.786, "c": 11.838}, "sites": [["Cu", "4d", 0, 0.5, 0.25], ["Be", "2a", 0, 0, 0], ["Si", "2b", 0, 0, 0.5], ["Te", "8i", 0.244, 0.244, 0.1245]], "relaxed_in": "r²SCAN+rVV10", "starting_structure": "a calculated one, made by putting other elements into a structure from the Materials Project or the Crystallography Open Database and relaxing it with the learned potential PET-OMat"}, "ground_state": {"method": "r²SCAN+rVV10", "program": "our DFT code", "energy_above_hull_meV_per_atom": 33, "magnetic_order": "none"}, "notes_on_the_results": {"notes": ["VASP then ran HSE06 on two of the defect's structures and on the perfect cell, with the atoms held. Those are the states that were stable in r²SCAN or might become so, and the hybrid hasn't tested any other charge. The valence-band top is the perfect cell's highest level, moved by r²SCAN's step from its k-point to the true top, and the gap of 0.8 eV is HSE06's by our DFT code. These values leave out spin–orbit coupling, which narrows the ground state's gap by 0.16 eV.", "As the Fermi level rises through the gap, the defect's charge goes from 0 to −1. (0/−1) is shallow: no deeper state of its hole was found, and a hydrogen-like model with a calculated band mass of 0.37 free-electron masses binds it by roughly 0.035 eV. No positive state was found to be stable in the gap.", "Counting from the valence-band top, the study from r²SCAN+rVV10's energies, in the same gap, has (0/−1) shallow, about 0.035 eV from the valence-band top by a hydrogen-like model.", "At a charge of −1, it has 1 Be at 1.64 Å, 1 Si at 1.73 Å and 2 Cu at 2.02 Å, where Te had 1 Be at 2.48 Å, 2 Cu at 2.53 Å and 1 Si at 2.56 Å, and lies 0.4 Å off the site, and one Be atom has moved 0.8 Å towards the defect's site.", "In HSE06 some of the charge is in a band at a charge of 0, so that state is left out.", "These further numbers aren't settled. A state at a charge of 0 isn't counted, since some of the charge is in a band. If it is counted, then by HSE06's own states, at 0 and −1, (0/−1) lies 0.12 eV inside the valence band. The energy of so spread a hole depends on the cell. At its one k-point, the perfect crystal's highest filled level lies 0.36 eV below the valence-band top, and the hole gains up to 0.11 eV by exchange with itself."]}, "run_times": {"this_property": ["Our DFT code, r²SCAN single point, 2 runs (8 atoms): 6 s (75 k-points) and 17 s (200 k-points) on 4 vCPUs.", "Our DFT code, r²SCAN single point with band energies, 3 runs (8 atoms): from 8 s (5×5×5 k-mesh, bands at 4 k-points) to 18 s (147 k-points, bands at 71 k-points) on 4 vCPUs, summing to 35 s.", "Our DFT code, HSE06 single point with band energies (8 atoms, 75 k-points, bands at 3 k-points): 89 s on 16 vCPUs (AMD EPYC).", "Our DFT code, HSE06 single point (8 atoms, 75 k-points): 22 s on 16 vCPUs (AMD EPYC).", "Our DFT code, r²SCAN DFPT Γ-point phonons, permittivity and Born charges with their ground state (8 atoms, 200 k-points, further k-points of its own for the field's response): 2.7 min on 4 vCPUs (AMD EPYC 9R45).", "pydefect, finite-size charge corrections, 8 runs: 2 to 3 s each on 4 vCPUs (AMD EPYC), summing to 19 s.", "Its runs, timed or not, include those on the perfect crystal, and the semilocal search for the defect's structures."]}}